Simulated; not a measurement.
{"formula": "La4InSnN", "space_group": "Cmcm", "property": "plasma frequency and Fermi velocity", "method": {"name": "r²SCAN", "program": "The DFT code and BoltzTraP2 26.3.1", "known_error": "In our tests on 28 metals, its plasma frequencies missed the measured ones by 13% in the median and were mostly too high, most of all in the magnets Fe and FeSn, at 1.7 and 2.6 times the measured."}, "notes": ["BoltzTraP2 interpolated the bands from 606 irreducible k-points. The sums over the Fermi surface are at 300 K, without spin–orbit coupling. The plasma frequency is Drude's, unscreened. All electrons are taken to have one mean free path λ, which isn't calculated. Correlations that make electrons heavier are left out."], "values": {"plasma_frequency_eV": 1.45, "rms_fermi_velocity_1e5_m_per_s": 2.3, "resistivity_times_mean_free_path_1e-16_ohm_m2": 57.7, "lowest_plasma_frequency_eV": 1.37, "highest_plasma_frequency_eV": 1.49, "resistivity_times_mean_free_path_along_best_axis_1e-16_ohm_m2": 55.2, "resistivity_times_mean_free_path_along_worst_axis_1e-16_ohm_m2": 62.8}, "structure": {"cell": {"a": 7.047, "b": 17.24, "c": 7.057}, "sites": [["La", "4c", 0, 0.0771, 0.25], ["La", "4c", 0, 0.4141, 0.25], ["La", "8d", 0.25, 0.25, 0], ["In", "4c", 0, 0.6119, 0.25], ["Sn", "4c", 0, 0.8891, 0.25], ["N", "4c", 0, 0.2672, 0.25]], "relaxed_in": "r²SCAN", "starting_structure": "a calculated one from the Alexandria database"}, "ground_state": {"method": "r²SCAN", "program": "dft", "energy_above_hull_meV_per_atom": 65, "magnetic_order": "none"}, "notes_on_the_results": {"notes": ["The plasma frequency is 1.49 eV along a, 1.48 along b and 1.37 along c, with a root mean square of 1.45. On their own k-mesh, these sums have 0.47 states per eV and atom at the Fermi level.", "The resistivity times λ is 55.2 × 10⁻¹⁶ Ω m² along a, 55.7 along b and 62.8 along c, with a harmonic mean of 57.7."]}, "run_times": {"this_property": ["r²SCAN single point with band energies, 7 runs (14 atoms, 120 k-points): from 21 s (bands at 42 k-points) to 2.0 min (bands at 320 k-points) on 16 vCPUs, summing to 6.7 min.", "BoltzTraP2, band interpolation and Boltzmann transport, 4 runs (14 atoms, 8 bands): from 2 s (42 irreducible k-points) to 6 s (606 irreducible k-points) on 4 vCPUs (AMD EPYC), summing to 14 s.", "Together these used 1.8 vCPU-hours."]}}